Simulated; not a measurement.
{"material": "Bi(0001) on Ta₂C(01−11) (anti-CdI₂ structure)", "family": "metal films on conducting carbides and nitrides", "design": {"metal": "Bi(0001)", "substrate": "Ta2C(01-11)"}, "interface": "Bi(0001) on Ta₂C(01−11) (anti-CdI₂ structure)", "metal_structure": "α-arsenic", "model": "A clean film on a clean face, at 0 K. It is strained to a common cell with at least six of its atoms to a layer, and never to a smaller one or a multiple of that, even where the two lattices match, so it usually meets the face at many different sites. The work of adhesion is the work to part them, or twice the metal's surface energy if that is less. The contact angle follows from it by the Young–Dupré equation.", "method": "r²SCAN+rVV10 with PAW at 450 eV, in the DFT code. The learned potential PET-MAD searched for the face's reconstruction and the film's placing, and DFT relaxed the lowest that it found, with the ceramic's lower half held and the film's outer layers rigid. There is no dipole correction. Each material's crystal and surface energy, and an insulator's band edges, were calculated once beforehand, and aren't among this design's timed runs.", "check_against_measurements": {"summary": "The work of adhesion was compared with published wetting, mostly read at second hand (Samsonov 1980, Xiao 1996, Nicholas 1998, Frage 2002, and others). Nearly all is of liquid drops, whose works were divided by 0.78, the median ratio of the liquids' measured tensions to the calculated surface energies. Only six pairs on these crystals were scored, too few for a verdict. Changes between Ag, Cu, Co and Ni on TiN were 0.89 J/m² off, against 1.68 for predicting none. The one change of substrate was 2.7 J/m² off, against a single doubtful angle for Co on ZrN, so the least change is supported only for a change of metal. On TiN and TiC, Ag, Cu, Co and Sn came out 0.5 to 1.2 J/m² too high. Pairs that reacted in the laboratory or were disputed were left out, though some are allowed here, such as Co on TiC. The angle was not scored, and the height is unchecked. Those six are all on the rock salt structure. Two that were found later, Cu on Mo₂C and Ag on Ti₂SnC, were missed by 0.1 and 0.2 J/m². The second was calculated to wet fully, so its value is just twice silver's surface energy. The other structures are unchecked, as are films of Sb, Bi and compounds.", "properties": {"work of adhesion": {"bar": "missed, with an error in a change of 1.30 J/m² where at most 0.45 was allowed, on 4 independent changes where 8 were needed", "least_change_taken_as_resolved": "1.5 J/m²"}}}, "warnings": ["There is no spin–orbit coupling, which weakens the bonds of metallic bismuth, and lowers the conduction edge of a compound of lead or bismuth."], "caution": "Some of these results are doubtful; see the notes after them.", "work_of_adhesion_J_per_m2": 0.62, "work_to_part_J_per_m2": 1.33, "work_to_part_before_sides_relax_J_per_m2": 1.75, "work_to_part_by_PET_MAD_J_per_m2": 0.91, "given_back_as_sides_relax_J_per_m2": {"film": 0.31, "ceramic": 0.11}, "contact_angle_degrees": 0, "metal_surface_energy_J_per_m2": 0.31, "ceramic_surface_energy_mean_of_both_faces_J_per_m2": 3.0, "first_layer_above_highest_ceramic_atom_angstrom": 2.4, "first_layer_to_nearest_ceramic_atom": {"Bi–Ta": {"least_angstrom": 2.92, "mean_angstrom": 2.97, "film_atoms": 6, "film_atoms_near_the_least": 6, "near_means_within_angstrom": 0.35}, "Bi–C": {"least_angstrom": 3.06, "mean_angstrom": 3.41, "film_atoms": 6, "film_atoms_near_the_least": 3, "near_means_within_angstrom": 0.35}}, "in_the_top_angstrom_of_a_cell_of_the_bare_face": "1 C and 2 Ta", "area_angstrom2": 104.6, "film_principal_strains": [0.0428, -0.0556], "angle_as_laid_between_film_shortest_in_plane_bond_and_face_shortest_repeat_degrees": 0.0, "k_mesh": [3, 2, 1], "crystals": ["Ta₂C is indexed in P-3m1, with a = 3.103 Å, c = 4.933 Å, as DFT relaxed it. It started from the Crystallography Open Database's entry 8101059, which PET-MAD relaxed first.", "Bi is indexed in R-3m, with a = 4.521 Å, c = 12.034 Å, as DFT relaxed it. It started from the Crystallography Open Database's entry 9009658, which PET-MAD relaxed first."], "structure_relaxed_by_PET_MAD": {"cell_angstrom": [[-9.308, 0.0, 0.0], [-3.103, -11.234, 0.0], [0.0, 0.0, 30.808]], "elements": ["Ta", "Ta", "Ta", "Ta", "Ta", "Ta", "C", "C", "C", "C", "C", "C", "Ta", "Ta", "Ta", "Ta", "Ta", "Ta", "Ta", "Ta", "Ta", "Ta", "Ta", "Ta", "C", "C", "C", "C", "C", "C", "Ta", "Ta", "Ta", "Ta", "Ta", "Ta", "Ta", "Ta", "Ta", "Ta", "Ta", "Ta", "C", "C", "C", "C", "C", "C", "Ta", "Ta", "Ta", "Ta", "Ta", "Ta", "Ta", "Ta", "Ta", "Ta", "Ta", "Ta", "C", "C", "C", "C", "C", "C", "Ta", "Ta", "Ta", "Ta", "Ta", "Ta", "Bi", "Bi", "Bi", "Bi", "Bi", "Bi", "Bi", "Bi", "Bi", "Bi", "Bi", "Bi", "Bi", "Bi", "Bi", "Bi", "Bi", "Bi", "Bi", "Bi", "Bi", "Bi", "Bi", "Bi", "Bi", "Bi", "Bi", "Bi", "Bi", "Bi", "Bi", "Bi", "Bi", "Bi", "Bi", "Bi"], "positions_angstrom": [[-6.205, -4.563, 5.564], [-3.102, -4.563, 5.564], [-7.757, -10.181, 5.564], [-9.308, -4.563, 5.564], [-4.654, -10.181, 5.564], [-10.86, -10.181, 5.564], [-7.757, -3.072, 5.5], [-4.654, -3.072, 5.5], [-9.308, -8.689, 5.5], [-1.551, -3.072, 5.5], [-6.205, -8.689, 5.5], [-3.103, -8.689, 5.5], [-6.206, -1.592, 5.847], [-3.103, -1.592, 5.847], [-7.757, -7.21, 5.847], [-9.308, -1.592, 5.847], [-4.654, -7.21, 5.847], [-10.86, -7.21, 5.847], [-7.757, -3.292, 7.819], [-4.654, -3.292, 7.819], [-9.309, -8.91, 7.819], [-1.552, -3.292, 7.819], [-6.206, -8.91, 7.819], [-3.103, -8.91, 7.819], [-6.206, -1.761, 7.987], [-3.103, -1.761, 7.987], [-7.757, -7.378, 7.987], [-9.308, -1.761, 7.987], [-4.654, -7.378, 7.987], [-10.86, -7.378, 7.987], [-7.757, -0.232, 8.174], [-4.654, -0.232, 8.174], [-9.308, -5.849, 8.174], [-1.551, -0.232, 8.174], [-6.206, -5.849, 8.174], [-3.103, -5.849, 8.174], [-6.209, -1.998, 10.175], [-3.107, -2.009, 10.195], [-7.765, -7.618, 10.19], [-9.309, -2.004, 10.189], [-4.65, -7.617, 10.187], [-10.864, -7.614, 10.182], [-7.761, -0.464, 10.382], [-4.656, -0.47, 10.378], [-9.311, -6.084, 10.385], [-1.554, -0.474, 10.365], [-6.207, -6.087, 10.382], [-3.104, -6.082, 10.386], [-7.766, -4.562, 10.499], [-4.65, -4.564, 10.507], [-9.311, -10.176, 10.509], [-1.556, -4.568, 10.524], [-6.209, -10.181, 10.491], [-3.11, -10.176, 10.502], [-7.77, -0.611, 12.506], [-4.66, -0.608, 12.511], [-9.305, -6.235, 12.545], [-1.555, -0.602, 12.496], [-6.208, -6.24, 12.511], [-3.113, -6.231, 12.552], [-7.746, -4.724, 12.743], [-4.674, -4.722, 12.762], [-9.309, -10.359, 12.777], [-1.552, -4.73, 12.786], [-6.216, -10.367, 12.723], [-3.112, -10.352, 12.771], [-6.222, -3.275, 12.79], [-3.108, -3.284, 12.886], [-7.762, -8.89, 12.847], [-9.307, -3.28, 12.856], [-4.662, -8.886, 12.842], [-10.865, -8.897, 12.852], [-10.879, -9.446, 15.751], [-13.731, -12.995, 15.238], [-16.0, -17.187, 15.535], [-15.472, -9.184, 15.547], [-18.029, -13.199, 15.305], [-11.686, -17.111, 15.489], [-13.804, -18.172, 17.429], [-13.254, -10.571, 17.328], [-15.799, -14.503, 16.99], [-18.548, -17.9, 17.186], [-17.804, -10.72, 17.121], [-11.435, -14.341, 16.738], [-8.21, -7.931, 19.684], [-10.795, -11.676, 19.684], [-13.381, -15.42, 19.684], [-12.864, -7.931, 19.684], [-15.449, -11.676, 19.684], [-18.035, -15.42, 19.684], [-10.623, -9.179, 21.297], [-13.208, -12.924, 21.297], [-15.794, -16.669, 21.297], [-15.277, -9.179, 21.297], [-17.863, -12.924, 21.297], [-11.14, -16.669, 21.297], [-13.553, -17.917, 23.696], [-13.036, -10.427, 23.696], [-15.622, -14.172, 23.696], [-18.208, -17.917, 23.696], [-17.69, -10.427, 23.696], [-10.968, -14.172, 23.696], [-8.21, -7.931, 25.308], [-10.795, -11.676, 25.308], [-13.381, -15.42, 25.308], [-12.864, -7.931, 25.308], [-15.449, -11.676, 25.308], [-18.035, -15.42, 25.308]]}, "structure_relaxed_by_DFT": {"cell_angstrom": [[-9.308, 0.0, 0.0], [-3.103, -11.234, 0.0], [0.0, 0.0, 30.808]], "elements": ["Ta", "Ta", "Ta", "Ta", "Ta", "Ta", "C", "C", "C", "C", "C", "C", "Ta", "Ta", "Ta", "Ta", "Ta", "Ta", "Ta", "Ta", "Ta", "Ta", "Ta", "Ta", "C", "C", "C", "C", "C", "C", "Ta", "Ta", "Ta", "Ta", "Ta", "Ta", "Ta", "Ta", "Ta", "Ta", "Ta", "Ta", "C", "C", "C", "C", "C", "C", "Ta", "Ta", "Ta", "Ta", "Ta", "Ta", "Ta", "Ta", "Ta", "Ta", "Ta", "Ta", "C", "C", "C", "C", "C", "C", "Ta", "Ta", "Ta", "Ta", "Ta", "Ta", "Bi", "Bi", "Bi", "Bi", "Bi", "Bi", "Bi", "Bi", "Bi", "Bi", "Bi", "Bi", "Bi", "Bi", "Bi", "Bi", "Bi", "Bi", "Bi", "Bi", "Bi", "Bi", "Bi", "Bi", "Bi", "Bi", "Bi", "Bi", "Bi", "Bi", "Bi", "Bi", "Bi", "Bi", "Bi", "Bi"], "positions_angstrom": [[-6.205, -4.563, 5.564], [-3.102, -4.563, 5.564], [-7.757, -10.181, 5.564], [-9.308, -4.563, 5.564], [-4.654, -10.181, 5.564], [-10.86, -10.181, 5.564], [-7.757, -3.072, 5.5], [-4.654, -3.072, 5.5], [-9.308, -8.689, 5.5], [-1.551, -3.072, 5.5], [-6.205, -8.689, 5.5], [-3.103, -8.689, 5.5], [-6.206, -1.592, 5.847], [-3.103, -1.592, 5.847], [-7.757, -7.21, 5.847], [-9.308, -1.592, 5.847], [-4.654, -7.21, 5.847], [-10.86, -7.21, 5.847], [-7.757, -3.292, 7.819], [-4.654, -3.292, 7.819], [-9.309, -8.91, 7.819], [-1.552, -3.292, 7.819], [-6.206, -8.91, 7.819], [-3.103, -8.91, 7.819], [-6.206, -1.761, 7.987], [-3.103, -1.761, 7.987], [-7.757, -7.378, 7.987], [-9.308, -1.761, 7.987], [-4.654, -7.378, 7.987], [-10.86, -7.378, 7.987], [-7.757, -0.232, 8.174], [-4.654, -0.232, 8.174], [-9.308, -5.849, 8.174], [-1.551, -0.232, 8.174], [-6.206, -5.849, 8.174], [-3.103, -5.849, 8.174], [-6.207, -1.995, 10.164], [-3.106, -2.005, 10.18], [-7.762, -7.614, 10.162], [-9.311, -1.992, 10.162], [-4.651, -7.617, 10.157], [-10.864, -7.617, 10.158], [-7.762, -0.454, 10.356], [-4.658, -0.456, 10.355], [-9.317, -6.071, 10.339], [-1.556, -0.462, 10.354], [-6.206, -6.075, 10.347], [-3.109, -6.067, 10.343], [-7.765, -4.536, 10.474], [-4.655, -4.537, 10.513], [-9.32, -10.154, 10.505], [-1.572, -4.533, 10.51], [-6.209, -10.156, 10.504], [-3.111, -10.16, 10.514], [-7.763, -0.622, 12.484], [-4.657, -0.615, 12.484], [-9.328, -6.224, 12.467], [-1.556, -0.616, 12.491], [-6.209, -6.25, 12.472], [-3.115, -6.245, 12.489], [-7.763, -4.787, 12.64], [-4.681, -4.761, 12.757], [-9.307, -10.375, 12.757], [-1.555, -4.754, 12.754], [-6.222, -10.378, 12.742], [-3.111, -10.369, 12.783], [-6.255, -3.302, 12.863], [-3.113, -3.298, 12.943], [-7.755, -8.896, 12.852], [-9.284, -3.293, 12.856], [-4.67, -8.896, 12.859], [-10.872, -8.904, 12.87], [-10.502, -9.774, 15.717], [-13.491, -13.124, 15.172], [-15.646, -17.548, 15.434], [-14.744, -9.461, 15.711], [-17.442, -13.24, 15.178], [-11.152, -18.202, 15.087], [-13.418, -18.419, 17.281], [-12.705, -10.94, 17.413], [-15.428, -14.807, 16.844], [-18.086, -18.079, 17.185], [-17.221, -10.742, 16.998], [-10.856, -14.915, 15.487], [-7.774, -8.306, 19.54], [-10.36, -12.05, 19.54], [-12.945, -15.795, 19.54], [-12.428, -8.306, 19.54], [-15.014, -12.05, 19.54], [-17.6, -15.795, 19.54], [-10.187, -9.554, 21.153], [-12.773, -13.299, 21.153], [-15.359, -17.044, 21.153], [-14.841, -9.554, 21.153], [-17.427, -13.299, 21.153], [-10.704, -17.044, 21.153], [-13.118, -18.292, 23.551], [-12.6, -10.802, 23.551], [-15.186, -14.547, 23.551], [-17.772, -18.292, 23.551], [-17.255, -10.802, 23.551], [-10.532, -14.547, 23.551], [-7.774, -8.306, 25.164], [-10.36, -12.05, 25.164], [-12.945, -15.795, 25.164], [-12.428, -8.306, 25.164], [-15.014, -12.05, 25.164], [-17.6, -15.795, 25.164]]}, "work_of_adhesion_is_capped": "The calculated work to part is larger than the metal's own work of cohesion, so the work of adhesion is the latter. The work to part is the interface's, and a margin of under about 0.1 J/m² doesn't settle which would break first.", "notes_on_the_results": {"warnings": ["The first layer's atoms have moved sideways against one another by 0.5 Å in rms, so that layer has turned or rearranged under the rest of the film, and the results are for that structure. In PET-MAD this placing takes 0.91 J/m² to part, against a median of 0.95 for all 16."]}, "run_times": ["search of a film's placings with PET-MAD (108 atoms): 207 s on 16 vCPUs (AMD EPYC).", "r²SCAN+rVV10 relaxation of a slab, 5 runs (36 to 108 atoms): 26 to 3,383 s each on 16 vCPUs (AMD EPYC, Intel Xeon)."]}